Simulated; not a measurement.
{"formula": "ZnFeVO4", "space_group": "C2/m", "property": "relaxed structure and formation energy", "method": {"name": "r²SCAN+U (U = 2.5 eV on Fe and 1 eV on V)", "program": "dft", "known_error": "On oxides and halides with a U in our tests, it missed measured formation enthalpies by 0.03 eV per atom and volumes by 1% on average. Its competing phases and elements may have used one too. Put on one zero, their energies agreed within 0.13 meV per atom in nine of ten, but about one magnetic run in fifty ended in another state."}, "notes": ["A learned potential took the relaxation's first steps, and DFT finished it. No distortion of lower symmetry was looked for, except any that an order of spins or orbitals brings, so the crystal may be unstable against one.", "The hull is built from a list of measured and predicted phases of these elements, in the same method. Most of those were relaxed by a learned potential and then loosely by DFT, which in a few left the potential's cell as it was.", "The energies of the metals with a U, and of O₂, F₂ and Cl₂, each have a shift that is fitted to measured formation enthalpies.", "A label such as V1 counts that element's sites, in the structure's order.", "The formation energy is relative to hcp Zn, Fe's fitted energy, V's fitted energy and O₂'s fitted energy.", "Our list of phases has no other structure of this formula, so none was compared.", "In our tests on oxides, the gap in r²SCAN with a U missed measured ones by 0.5 eV on average, and was about as often too wide as too narrow.", "r²SCAN+U can choose the wrong magnetic order, or give one to a crystal that really has none.", "With a U, an order of the d orbitals can distort a crystal far more than it really does."], "caution": "Some of these results are doubtful; see the notes after them.", "structure": {"cell": {"a": 10.316, "b": 5.957, "c": 5.931, "beta": 124.89}, "sites": [["Zn", "4i", 0.3743, 0, 0.6227], ["Fe", "4e", 0.25, 0.25, 0], ["V", "2a", 0, 0, 0], ["V", "2c", 0, 0, 0.5], ["O", "4i", 0.2354, 0, 0.7512], ["O", "4i", 0.2422, 0, 0.2208], ["O", "8j", 0.0087, 0.2289, 0.7627]], "relaxed_in": "r²SCAN+U (U = 2.5 eV on Fe and 1 eV on V)", "before_relaxation": {"source": "a calculated one from the Alexandria database", "space_group": "Imma", "cell": {"a": 5.984, "b": 6.082, "c": 8.63}, "sites": [["Zn", "4e", 0, 0.25, 0.634], ["Fe", "4c", 0.25, 0.25, 0.25], ["V", "4a", 0, 0, 0], ["O", "8h", 0, 0.0076, 0.2213], ["O", "8i", 0.2233, 0.25, 0.9972]]}}, "values": {"formation_energy_eV_per_atom": -2.027, "energy_above_hull_meV_per_atom": 0, "band_gap_eV": 0.65, "gap_is_direct": false, "least_direct_gap_eV": 0.77, "density_g_per_cm3": 5.25, "volume_Å3_per_atom": 10.68, "magnetic_order": "ferrimagnetic", "kind_of_order_is_decided_in_this_method": true, "net_moment_μB_per_formula_unit": 3.0, "dimensions_of_bonding": 3, "is_polar": false, "nearest_neighbours_Å": {"Zn–O": 1.96, "V–O": 1.99, "Fe–O": 2.01}, "neighbours": {"Zn": "4 O (1 at 1.96, 1 at 1.97 and 2 at 1.98 Å) [ZnO₄ tetrahedron]", "Fe": "6 O (2 at 2.01, 2 at 2.04 and 2 at 2.05 Å) [FeO₆ octahedron, angles 84 to 96°]", "V1 and V2": "6 O at 1.99 to 2.05 Å [VO₆ octahedron, angles 84 to 96°]", "O1 and O2": "1 Zn at 1.96 to 1.97 Å, 1 V at 1.99 to 2.05 Å and 2 Fe at 2.01 to 2.04 Å", "O3": "1 Zn at 1.98 Å, 2 V at 2.00 and 2.03 Å and 1 Fe at 2.05 Å"}, "shortest_distances_of_other_pairs_Å": {"V–V": 2.97, "Fe–V": 2.98, "Fe–Fe": 2.98, "Zn–Fe": 3.48, "Zn–V": 3.49, "Zn–Zn": 3.63}, "lowest_mixture_of_other_formulas": [{"formula": "Zn2Fe3VO8", "space_group": "R-3m", "share_of_atoms": 0.667, "formation_energy_eV_per_atom": -1.864, "structure_is_by_analogy": true}, {"formula": "ZnV2O4", "space_group": "I4_1/a", "share_of_atoms": 0.333, "formation_energy_eV_per_atom": -2.34, "structure_is_from": "the Materials Project"}], "energy_above_that_mixture_meV_per_atom": -4}, "notes_on_the_results": {"notes": ["The crystal's structure is within 0.1 Å of space group Imma.", "The crystal's relaxation began in space group Imma with 14 atoms in the primitive cell, and didn't keep that symmetry.", "Through its 4 O, Zn shares corners with 6 Fe and 6 V. Through its 6 O, Fe shares edges with 2 Fe and 4 V, and corners with 6 Zn. Through its 6 O, each V shares edges with 4 Fe and 2 V, and corners with 6 Zn.", "Occupations of the d shells' natural orbitals, out of 1 for each spin, with U = 2.5 eV on Fe and 1 eV on V: Fe, majority 1.00 × 3, 0.99 × 2 and minority 0.29, 0.26, 0.10, 0.09, 0.07; V1, majority 0.97, 0.92, 0.28, 0.25, 0.16 and minority 0.23, 0.21, 0.10, 0.08 × 2; V2, majority 0.97, 0.93, 0.27, 0.25, 0.16 and minority 0.22 × 2, 0.10, 0.08 × 2.", "The electrons with a U may settle in several states, and this is the lowest that a search found in this cell. The orbitals with a U have less symmetry than the starting structure, and the atoms were free to follow.", "The band gap is indirect, from the zone-boundary point k = (1, 0, 0) to the zone-boundary point k = (1, 0, −0.5). Both edges of the gap belong to the minority spin. The least direct gap within one spin lies at the zone-boundary point k = (1, 0, −0.5). Here k is in the reciprocal axes of the conventional cell."]}, "run_times": {"relaxation_and_ground_state": ["The learned potential PET-OMat, first guess at the structure, which DFT may not use (14 atoms): 8 s on 4 vCPUs (AMD EPYC).", "r²SCAN+U single point, 21 runs (14 atoms): from 6 s (5×5×5 k-mesh, light settings) to 64 s (6×6×6 k-mesh, spin-polarised, light settings) on 4 vCPUs (AMD EPYC), summing to 8.4 min.", "r²SCAN+U single point, 31 runs (spin-polarised): from 11 s to 84 s (both of those: 28 atoms, 64 k-points, light settings) on 16 vCPUs, summing to 13 min.", "r²SCAN+U search for the lowest filling of the orbitals, 3 runs (14 atoms, 16 k-points, spin-polarised, light settings): 13 s to 5.5 min each on 4 vCPUs (AMD EPYC), summing to 10 min.", "r²SCAN+U relaxation, 10 runs (spin-polarised): from 14 s (14 atoms, 5×5×5 k-mesh, 6 steps) to 8.1 min (28 atoms, 64 k-points, 19 steps) on 16 vCPUs, summing to 14 min.", "r²SCAN+U single point with band energies, 3 runs (14 atoms, 294 k-points, spin-polarised): from 12 s (bands at 22 k-points) to 29 s (bands at 242 k-points) on 16 vCPUs (AMD EPYC), summing to 54 s.", "Together these used 8.6 vCPU-hours."]}}